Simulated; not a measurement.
{"formula": "LiCaYBr6", "space_group": "P-31c", "property": "point defect", "of": {"defect": "Na on Ca's site"}, "method": {"name": "r²SCAN+rVV10 supercell at one k-point, searched from several starting structures in PBEsol, corrected for its size, and set against HSE06's band edges", "program": "VASP 6.6.1, with our DFT code for the band edges and the permittivity, and pydefect 0.10.1 for the correction", "known_error": "Twenty-four acceptors' levels were 0.26 eV from measured ones on average, and mostly too deep, and localised holes were up to 0.8 eV too deep; formation energies were 0.5 eV off for Schottky and Frenkel pairs, nearly all in halides, and a like calculation of neutral oxygen vacancies was 0.8 eV off."}, "notes": ["Charges from +3 to −1 were calculated, in a supercell of 54 atoms whose images lie 12.0 Å apart. There, at one mean-value k-point, away from Γ, VASP relaxed 19 defect structures with PBEsol, and then, with r²SCAN+rVV10, the best at each charge that the defect held. A relaxation stops, often at its first step in the second functional, once it is predicted to gain under 4 meV more in the first or 8 meV in the second, and that gain is counted. One that runs out of steps may have up to 50 meV left. The size correction (after Kumagai and Oba) uses a static permittivity of 8.3 to 8.7 by axis.", "The remaining notes are on the crystal's structure and ground state.", "The gap of a halide in r²SCAN+rVV10 is typically 25 to 35% too narrow, by our tests."], "caution": "Some of these results are doubtful; see the notes after them.", "structure": {"cell": {"a": 6.932, "c": 12.756}, "sites": [["Li", "2c", "1/3", "2/3", 0.25], ["Ca", "2b", 0, 0, 0], ["Y", "2d", "2/3", "1/3", 0.25], ["Br", "12i", 0.0074, 0.3499, 0.127]], "relaxed_in": "r²SCAN+rVV10", "starting_structure": "a calculated one from the Alexandria database"}, "values": {"host_band_gap_eV": 5.22, "stable_charges": [0, -1], "further_charges_may_be_stable": true, "transition_levels": [{"charges": "0/-1", "above_valence_band_eV": 1.09, "below_conduction_band_eV": 4.13, "kind": "hole localised at the defect"}], "formation_energy_with_fermi_level_at_valence_band_top_eV": {"+1": 2.15, "0": 1.51, "-1": 2.6}, "formation_energy_with_fermi_level_in_mid_gap_eV": -0.01, "growth_for_these_energies": {"favours_the_defect": "most", "chemical_potentials_from_elements_at_0_K_eV": {"Na": -2.52, "Ca": -4.74}, "in_equilibrium_with": ["the phases into which the crystal would decompose, in its place", "Br₂ gas at 1000 K and 1 bar", "solid CaBr₂ from Alexandria", "solid NaBr from the Materials Project"]}, "unpaired_electrons": {"0": 1, "-1": 0}, "capture_of_a_carrier": {"charge_before": 0, "captures": "electron", "zero_phonon_line_eV": 4.13, "relaxation_energy_eV": 1.2, "mean_phonon_energy_meV": 20, "huang_rhys_factor": 59.1, "classical_barrier_to_nonradiative_capture_eV": 1.77, "emission_peak_if_radiative_eV": 2.92, "emission_width_at_300_K_eV": 0.6}}, "ground_state": {"method": "r²SCAN+rVV10", "program": "our DFT code", "energy_above_hull_meV_per_atom": 9, "magnetic_order": "none"}, "notes_on_the_results": {"notes": ["Aligned by the mean electrostatic potential, HSE06's valence-band top lies 0.45 eV below r²SCAN+rVV10's, and its conduction-band bottom 0.31 eV above r²SCAN+rVV10's, whose gap is 4.46 eV with the supercell's settings. Unless it is said below, a deep level stays put while those edges move, so its depth changes by that edge's shift.", "At the level (0/−1) the hole is localised on a pair of Br that were 3.90 Å apart. Its energy is taken from the orbital that it empties, in the distorted cell with that orbital filled, since r²SCAN would spread it out, and moves with the valence-band top from r²SCAN to HSE06. It isn't known whether the defect can turn positive, since no starting structure put a second hole into the first one's distortion.", "At a charge of −1, it has 6 Br at 2.93 Å, where Ca had 6 Br at 2.90 Å. At a charge of 0 the defect has the localised hole. It is shared by two Br, which close from 3.90 to 3.03 Å and hold 54% and 37% of its orbital.", "At a charge of +1 it or the atoms near it can rearrange, but the best such structure that was found misses being stable by 0.64 eV where it comes nearest: it has 6 Br at 2.68 to 3.01 Å, where Ca had 6 Br at 2.90 Å, and lies 0.6 Å off the site, and one Br atom has moved 1.1 Å off its site, and two Br have formed a bond of 2.33 Å.", "These energies put the crystal 9 meV per atom above its competing phases of other formulas, which is within the functional's error, so it is taken as level with them, which narrows the chemical potentials' range or fixes them.", "At a charge of 0 the defect can capture an electron from the conduction-band bottom, which frees 4.13 eV. The atoms then move, by 7.7 amu^½ Å in mass-weighted distance, and give 1.20 eV to phonons, so the emission peaks at 2.92 eV. Of that relaxation, 0.28 eV is the correction for the cell's size, mostly for the ions' polarisation beyond it. The motion and its forces are only those within the cell. By the forces that set off that motion, the phonons' mean energy is 20 meV, and so the Huang–Rhys factor is 59. That makes the band 0.37 eV wide at half its height in the cold, and 0.60 eV at 300 K. The two states' parabolas cross 1.8 eV up, which is the classical barrier to capture without light. Any error in HSE06's gap passes into these energies. Stiff modes rule the phonons' mean energy, so the Huang–Rhys factor is a lower bound. The electron is taken from its band's edge, though by this method it first traps itself in this crystal, by 0.31 eV, which would lower the zero-phonon line by as much. In our tests in GaN, this method's emission peaks were 0.15 to 0.9 eV too low.", "By this method a hole also traps itself in the perfect crystal, by 0.63 eV, so no more than the rest of its depth binds it to the defect.", "Br₂ is taken as no richer than at 1000 K and 1 bar, and all else is at 0 K. With the Fermi level less than 2.62 eV below the conduction-band bottom its energy is below zero, so it would form until it had pushed the Fermi level back.", "Only the nearest neighbours are listed, so longer bonds may be left out. HSE06 often makes so wide a gap too narrow, by a few tenths of an eV or, in the widest, by over 2 eV, so levels may lie further from one edge or both than is given, and one just inside the true gap may be missed. The edges' error also passes into the formation energies of charged states, and of those with a shallow or localised carrier."]}, "run_times": {"this_property": ["Our DFT code, r²SCAN single point, 2 runs (18 atoms): 13 s (32 k-points) and 17 s (75 k-points) on 4 vCPUs (Intel Xeon).", "Our DFT code, r²SCAN single point with band energies (18 atoms, 32 k-points, bands at 25 k-points): 7 s on 16 vCPUs (Intel Xeon).", "Our DFT code, r²SCAN single point with band energies, 2 runs (18 atoms): 18 s (48 k-points, bands at 4 k-points) and 19 s (32 k-points, bands at 9 k-points) on 4 vCPUs (Intel Xeon).", "Our DFT code, HSE06 single point (18 atoms, 12 k-points): 29 s on 16 vCPUs (Intel Xeon).", "Our DFT code, r²SCAN DFPT Γ-point phonons, permittivity and Born charges with their ground state (18 atoms, 32 k-points, further k-points of its own for the field's response): 39 s on 16 vCPUs (Intel Xeon).", "pydefect, finite-size charge corrections, 25 runs: 2 to 4 s each on 4 vCPUs (Intel Xeon), summing to 60 s.", "Its runs, timed or not, include those on the perfect crystal, and any on an element, but not those behind its hull of competing phases."]}}